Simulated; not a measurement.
{"formula": "YbIr2", "space_group": "Fd-3m", "property": "Mössbauer parameters", "of": {"nucleus": "193Ir"}, "method": {"name": "r²SCAN", "program": "dft", "known_error": "These runs use the DFT code's usual PAW data, as the ground state did."}, "notes": ["The hyperfine field rests on the calculated magnetic order, leaves out its orbital and dipolar parts, which can be as large, and isn't given as a value. It has hardly been tested at this nucleus, and may be several times off.", "Spin–orbit coupling is left out, which can move the gradients at and beside Yb and Ir. In our tests it moved some heavy elements' by next to nothing, and Bi's in Bi₂Se₃ by over half.", "The gradients are those of the magnetic state, whose order, uneven filling of the orbitals or slight distortion can give a site a gradient or an asymmetry that the structure's symmetry forbids.", "The remaining notes are on the crystal's structure and ground state.", "r²SCAN binds trivalent Yb too weakly, by about 0.6 eV for each Yb atom beyond its usual error, and divalent YbCl₂ by 0.4, in our tests against measurement. It also puts Yb's filled 4f levels too high, which narrows the gap of a compound of divalent Yb or closes it."], "caution": "The crystal's structure or ground state is in some doubt; see the notes after the results.", "values": {"sites": {"Ir": {"isomer_shift_mm_per_s": 1.2, "quadrupole_splitting_mm_per_s": -3.06, "Vzz_1e21_V_per_m2": -19.8, "asymmetry": 0.01, "Vzz_axis": "along ⟨111⟩", "contact_hyperfine_field_T": null}}}, "structure": {"origin_choice": 2, "cell": {"a": 7.498}, "sites": [["Yb", "8a", 0.125, 0.125, 0.125], ["Ir", "16d", 0.5, 0.5, 0.5]], "relaxed_in": "r²SCAN", "starting_structure": "a measured one from the Crystallography Open Database"}, "ground_state": {"method": "r²SCAN", "program": "dft", "energy_above_hull_meV_per_atom": 0, "magnetic_order": "antiferromagnetic"}, "notes_on_the_results": {"notes": ["The parameters are for atoms at rest. Velocities are for the γ ray of 73 keV. The splitting has the sign of eQVzz, for the ground level's tabulated quadrupole moment Q of +751 mb (Stone, IAEA, INDC(NDS)-0833, 2021).", "At Ir the calculation gives a contact hyperfine field of size 0.1 T.", "The isomer shift is against Ir metal, from the density at the nucleus by a straight line that is fitted to the measured shifts of 7 sites. So few sites make the known error itself unsure, and five of them are complex ions, which we calculated in salts of our own choice.", "The remaining notes are on the crystal's structure and ground state.", "DFT often gives a metal weak moments that the real one lacks, so this one's may not be real.", "Spin–orbit coupling takes the ground state's density of states at the Fermi level from 1.95 to 2.89 per eV per atom. So large a change may come from a sharp peak, and is then unreliable.", "Spin–orbit coupling takes the ground state's largest spin moment from 0.43 to 0.23 μB."]}, "run_times": {"this_property": ["r²SCAN single point with electric field gradients, 3 runs (12 atoms, 864 k-points, spin-polarised): 2.1 to 2.9 min each on 16 vCPUs (Intel Xeon), summing to 7.7 min.", "r²SCAN search for the lowest filling of the orbitals with electric field gradients (12 atoms, 864 k-points, spin-polarised): 2.3 min on 16 vCPUs (Intel Xeon).", "r²SCAN single point with electric field gradients on a coarser k-mesh as a check (12 atoms, 500 k-points, spin-polarised): 3.4 min on 4 vCPUs (Intel Xeon).", "Together these used 2.9 vCPU-hours."]}}